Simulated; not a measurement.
{"formula": "TlPbMn2Cl8", "space_group": "P-3", "property": "relaxed structure and formation energy", "method": {"name": "r²SCAN+U+rVV10 (U = 1.7 eV on Mn)", "program": "dft", "known_error": "On oxides and halides with a U in our tests, it missed measured formation enthalpies by 0.03 eV per atom and volumes by 2% on average. Its competing phases and elements may have used any of our builds. Put on one zero, their energies agreed within 0.13 meV per atom in nine of ten, but about one magnetic run in fifty ended in another state."}, "notes": ["A learned potential took the relaxation's first steps, and DFT finished it. No distortion of lower symmetry was looked for, except any that an order of spins or orbitals brings, so the crystal may be unstable against one.", "The values with spin–orbit coupling rest on a further run, with no atom moved and the spins started along c. All the others leave it out. In our tests on four compounds of Pb, formation energies lay 0.12 eV per atom below measured enthalpies on average without the coupling, and 0.03 below with it.", "The hull is built from a list of measured and predicted phases of these elements, in the same method. Most of those were relaxed by a learned potential and then loosely by DFT, which in a few left the potential's cell as it was.", "The energies of the metals with a U, and of O₂, F₂ and Cl₂, each have a shift that is fitted to measured formation enthalpies.", "A label such as Cl1 counts that element's sites, in the structure's order.", "The formation energy is relative to hcp Tl, fcc Pb, Mn's fitted energy and Cl₂'s fitted energy.", "Our list of phases has no other structure of this formula, so none was compared.", "In our tests on five chlorides and bromides, the gap in r²SCAN with a U was up to 1.5 eV too narrow.", "r²SCAN+U+rVV10 can choose the wrong magnetic order, or give one to a crystal that really has none."], "caution": "Some of these results are doubtful; see the notes after them.", "structure": {"cell": {"a": 6.416, "c": 9.315}, "sites": [["Tl", "1a", 0, 0, 0], ["Pb", "1b", 0, 0, 0.5], ["Mn", "2d", "1/3", "2/3", 0.2384], ["Cl", "2d", "1/3", "2/3", -0.0063], ["Cl", "6g", -0.0205, 0.3227, 0.3173]], "relaxed_in": "r²SCAN+U+rVV10 (U = 1.7 eV on Mn)", "before_relaxation": {"source": "a calculated one from the Alexandria database", "space_group": "P-3", "cell": {"a": 6.741, "c": 9.594}, "sites": [["Tl", "1a", 0, 0, 0], ["Pb", "1b", 0, 0, 0.5], ["Mn", "2d", "1/3", "2/3", 0.2424], ["Cl", "2d", "1/3", "2/3", 0.0112], ["Cl", "6g", 0.008, 0.3332, 0.3083]]}}, "values": {"formation_energy_eV_per_atom": -1.263, "energy_above_hull_meV_per_atom": 148, "band_gap_eV": 0.2, "gap_is_direct": false, "least_direct_gap_eV": 0.34, "density_g_per_cm3": 4.03, "volume_Å3_per_atom": 27.67, "magnetic_order": "ferromagnetic", "kind_of_order_is_decided_in_this_method": true, "net_moment_μB_per_formula_unit": 9.0, "formation_energy_with_spin_orbit_eV_per_atom": -1.223, "band_gap_with_spin_orbit_eV": 0.22, "dimensions_of_bonding": 3, "is_polar": false, "nearest_neighbours_Å": {"Mn–Cl": 2.28, "Pb–Cl": 2.73, "Tl–Cl": 3.65}, "neighbours": {"Tl": "12 Cl (6 at 3.65 and 6 at 3.70 Å) [TlCl₁₂ cuboctahedron]", "Pb": "6 Cl at 2.73 Å [PbCl₆ octahedron, angles 85 to 95°]", "Mn": "4 Cl (1 at 2.28 and 3 at 2.36 Å) [MnCl₄ tetrahedron]", "Cl1": "1 Mn at 2.28 Å and 3 Tl at 3.70 Å", "Cl2": "1 Mn at 2.36 Å, 1 Pb at 2.73 Å (Mn–Cl–Pb 121°) and 1 Tl at 3.65 Å"}, "lowest_mixture_of_other_formulas": [{"formula": "MnCl2", "space_group": "R-3m", "share_of_atoms": 0.375, "formation_energy_eV_per_atom": -1.635, "structure_is_from": "the Materials Project"}, {"formula": "PbCl2", "space_group": "Pnma", "share_of_atoms": 0.25, "formation_energy_eV_per_atom": -1.389, "structure_is_from": "the Materials Project"}, {"formula": "TlMnCl3", "space_group": "Pnma", "share_of_atoms": 0.208, "formation_energy_eV_per_atom": -1.48, "structure_is_from": "the Materials Project"}, {"formula": "TlCl3", "space_group": "C2/m", "share_of_atoms": 0.167, "formation_energy_eV_per_atom": -0.855, "structure_is_from": "the Materials Project"}], "energy_above_that_mixture_meV_per_atom": 148}, "notes_on_the_results": {"notes": ["Through its 12 Cl, Tl shares faces with 2 Pb, and edges with 6 Tl and 6 Mn. Through its 6 Cl, Pb shares faces with 2 Tl, and corners with 6 Mn. Through its 4 Cl, Mn shares edges with 3 Tl, and corners with 3 Pb.", "Occupations of the d shells' natural orbitals, out of 1 for each spin, with U = 1.7 eV on Mn: Mn, majority 1.00 × 2, 0.98 × 2, 0.97 and minority 0.09, 0.08 × 2, 0.04 × 2.", "The electrons with a U may settle in several states, and this is the lowest that a search found in this cell.", "The band gap is indirect, from M to Γ. Both edges of the gap belong to the majority spin. The least direct gap within one spin lies at a point near k = (0.67, −0.33, 0.27). Here k is in the reciprocal axes of the conventional cell.", "Spin–orbit coupling changes the gap by at most a third, and on average narrows the direct gaps by under a third of the least one, so the bands are taken not to be inverted by it."]}, "run_times": {"relaxation_and_ground_state": ["The learned potential PET-OMat, first guess at the structure, which DFT may not use (12 atoms): 12 s on 4 vCPUs (AMD EPYC).", "r²SCAN+U+rVV10 single point, 4 runs (12 atoms, spin-polarised): from 15 s (18 k-points, light settings) to 26 s (24 k-points) on 4 vCPUs (Intel Xeon), summing to 82 s.", "r²SCAN+U+rVV10 single point, 11 runs (spin-polarised): from 7 s (12 atoms, 72 k-points, light settings) to 74 s (48 atoms, 48 k-points, light settings) on 16 vCPUs (Intel Xeon), summing to 4.3 min.", "r²SCAN+U+rVV10 search for the lowest filling of the orbitals, 2 runs (12 atoms, 9 k-points, spin-polarised, light settings): 23 to 35 s each on 4 vCPUs (Intel Xeon).", "r²SCAN+U+rVV10 relaxation, 3 runs (spin-polarised): from 26 s (12 atoms, 150 k-points, 2 steps) to 28 s (24 atoms, 75 k-points, 4 steps) on 16 vCPUs (Intel Xeon), summing to 82 s.", "r²SCAN+U+rVV10 single point with band energies, 3 runs (12 atoms, spin-polarised): from 13 s (150 k-points, bands at 54 k-points) to 24 s (150 k-points, bands at 90 k-points) on 16 vCPUs (Intel Xeon), summing to 54 s.", "r²SCAN+U+rVV10+SOC single point with band energies, 2 runs (12 atoms, 36 k-points): 31 s (bands at 16 k-points) and 37 s (with a search for the band edges over many further k-points) on 16 vCPUs (Intel Xeon).", "Together these used 2.2 vCPU-hours."]}}